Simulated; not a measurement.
{"formula": "CuAu", "space_group": "P4/mmm", "property": "Seebeck coefficient against doping and temperature", "of": {"carriers": "holes"}, "method": {"name": "Boltzmann equation at a constant relaxation time, on HSE06's bands with spin–orbit coupling, as our own script fitted them to its levels and r²SCAN's", "program": "The DFT code and BoltzTraP2 26.3.1", "known_error": "In our tests on five undoped semimetals at 300 K, it had the wrong sign in two, and missed the measured coefficients by 8 to 79 μV/K, while it gave another, Fe₂VAl, a false gap of about 1 eV. In later tests with the DFT code on ScAs and WSi₂, whose bands overlap by over 1 eV, it had the right signs, and missed their small coefficients by up to 7 μV/K. Our only test on a doped crystal whose bands overlap by over 0.1 eV in r²SCAN was Cu₃SbSe₄, which is really a semiconductor, and there it missed measured coefficients by up to 370 μV/K."}, "notes": ["Each mass is that of one parabolic band with as many holes and the same conductivity or Seebeck coefficient. Those are of the holes alone, and count the undoped crystal's own among them. The Seebeck mass is null where no such band was found.", "The values without an axis are for grains of all orientations side by side.", "While one sign of carrier conducts, the coefficient depends on how the relaxation time changes with energy, and not on its length. The second set of values has scattering in proportion to the density of states, which in doped crystals missed measurements by more, nearly always falling short, and sometimes had the wrong sign. Among undoped semimetals it had the measured sign in CoSi, NbP, NbAs, TaAs and ScAs, but on r²SCAN's bands not in Fe₂VAl.", "Doping only moves the Fermi level in the static crystal's bands, which is crude at 10²¹ per cm³. Phonon drag and polarons are left out, and whether the crystal can be so doped or so heated isn't calculated."], "caution": "Some of these results are doubtful; see the notes after them.", "values": {"seebeck_coefficient_microvolt_per_K": null}, "structure": {"cell": {"a": 2.864, "c": 3.543}, "sites": [["Cu", "1a", 0, 0, 0], ["Au", "1d", 0.5, 0.5, 0.5]], "relaxed_in": "r²SCAN", "starting_structure": "a measured one from the Crystallography Open Database"}, "ground_state": {"method": "r²SCAN", "program": "dft", "energy_above_hull_meV_per_atom": 0, "magnetic_order": "none"}, "notes_on_the_results": {"notes": ["The fit to HSE06's levels misses by more than our check allows. The interpolation misses further points by about 16 meV and puts a band edge 281 meV beyond every calculated level, which is more than our check allows. So the figures are only a guide, and aren't counted as this crystal's values.", "The bands are r²SCAN's, corrected by a fit to HSE06's own levels at 52 k-points. Near the edges the fit misses a point that is left out of it by about 204 meV, on average.", "The bands have an overlap of 8.37 eV, against an overlap of 6.82 eV in r²SCAN with spin–orbit coupling. A narrow gap or an overlap can change much with the method, and these results with it.", "Within 0.3 eV of their top, the valence bands have maxima at A (one valley). Valleys with a barrier of under 15 meV between them count as one.", "BoltzTraP2 interpolated the bands from 656 k-points that symmetry leaves distinct, and misses further points in and around the overlap by about 16 meV.", "If the real crystal has a gap, even HSE06 may leave it too narrow or closed, since the structure was relaxed without one, which can move the bonds that set it.", "The undoped crystal's own electrons and holes change the coefficient by 10 μV/K or more up to 10²⁰ per cm³ at 300 K, up to 10²¹ at 600 K and up to 10²¹ at 900 K, and the second set's often at heavier doping and lower temperature too. Those values, of which some even have their sign reversed, hang on the overlap, and on giving electrons and holes the same relaxation time.", "The undoped values hang on the overlap, and the coefficient above all on the assumption that electrons and holes have the same relaxation time.", "No doping that was calculated gives the coefficient the carriers' own sign, so they have no power factor."]}, "run_times": {"this_property": ["r²SCAN+SOC single point with band energies, 6 runs (2 atoms, 1,568 k-points): from 9 s (bands at 30 k-points) to 19 s (bands at 280 k-points) on 4 vCPUs (AMD EPYC), summing to 81 s.", "Gaussian-process model of a hybrid's correction to the bands, 4 runs: 1 s each on 4 vCPUs (Intel Xeon), summing to 4 s.", "HSE06+SOC single point with band energies, 3 runs (2 atoms, 216 k-points, light settings): from 17 s (bands at 1 k-point) to 88 s (bands at 16 k-points) on 16 vCPUs (AMD EPYC), summing to 2.3 min.", "BoltzTraP2, band interpolation and Boltzmann transport (2 atoms, 11 bands, 656 irreducible k-points): 28 s on 4 vCPUs (Intel Xeon).", "BoltzTraP2, band interpolation and search for valleys (2 atoms, 11 bands, 656 irreducible k-points): 8 s on 4 vCPUs (Intel Xeon).", "Together these used 45 vCPU-minutes."]}}